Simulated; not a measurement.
{"formula": "C32H28MnO10", "space_group": "P-1", "property": "refractive index and optical absorption", "method": {"name": "r²SCAN+rVV10 by independent particles, moved to HSE06's gap, without excitons, local fields, phonons or spin–orbit coupling", "program": "dft", "known_error": "We have no test on magnets, and in our tests on 54 other crystals with direct gaps over 1.2 eV, it missed the refractive index measured below the gap by 3% on average."}, "notes": ["In a magnet one shift for all transitions is crude, and those within an ion's own shell, which colour many such crystals, are missing. Local fields would lower the index and the absorption most for light polarised perpendicular to its layers. In our tests on four layered semiconductors, that index less the one within the layers was 0.2 to 0.6 too high, so a large birefringence may be half the real one, and a small one many times too small or of the wrong sign.", "The onsets share the error of HSE06's gap. In our tests on eight chalcogenides of divalent manganese, HSE06 missed the measured gap by 0.3 eV on average, and was about 1 eV too narrow in the one oxide.", "The remaining notes are on the crystal's structure and ground state.", "Without a U, the gap in r²SCAN+rVV10 of a compound with moments on an open d shell can be several times too narrow.", "r²SCAN+rVV10 can choose the wrong magnetic order, or give one to a crystal that really has none."], "caution": "Some of these results are doubtful; see the notes after them.", "structure": {"cell": {"a": 4.534, "b": 11.43, "c": 13.366, "alpha": 90.19, "beta": 96.56, "gamma": 99.38}, "sites": [["Mn", "1a", 0, 0, 0], ["H", "2i", -0.033, 0.558, 0.9075], ["H", "2i", 0.0053, 0.0622, 0.7347], ["H", "2i", 0.1532, 0.7985, 0.3962], ["H", "2i", 0.1092, 0.6933, 0.9788], ["H", "2i", 0.1763, 0.5187, 0.7628], ["H", "2i", 0.2472, 0.1781, 0.1318], ["H", "2i", 0.2343, 0.6802, 0.1576], ["H", "2i", 0.2978, 0.2376, 0.494], ["H", "2i", 0.3461, 0.6317, 0.9031], ["H", "2i", 0.2831, 0.0514, 0.4224], ["H", "2i", 0.381, 0.8453, 0.5898], ["H", "2i", 0.3979, 0.5386, 0.284], ["H", "2i", 0.4898, 0.109, 0.0937], ["H", "2i", 0.4923, 0.9679, 0.6763], ["C", "2i", 0.0101, 0.325, 0.2654], ["C", "2i", 0.0459, 0.5347, 0.6032], ["C", "2i", 0.0492, 0.2274, 0.6559], ["C", "2i", 0.0829, 0.5735, 0.706], ["C", "2i", 0.0796, 0.3914, 0.4713], ["C", "2i", 0.1161, 0.4247, 0.5741], ["C", "2i", 0.115, 0.6441, 0.9095], ["C", "2i", 0.1356, 0.1495, 0.7285], ["C", "2i", 0.1556, 0.2561, 0.3387], ["C", "2i", 0.1845, 0.2883, 0.4383], ["C", "2i", 0.2148, 0.3416, 0.6506], ["C", "2i", 0.3931, 0.1827, 0.7966], ["C", "2i", 0.4272, 0.0969, 0.3691], ["C", "2i", 0.4394, 0.7044, 0.2086], ["C", "2i", 0.47, 0.3742, 0.7201], ["C", "2i", 0.4907, 0.0966, 0.8716], ["O", "2i", -0.0111, 0.2837, 0.1694], ["O", "2i", 0.2461, 0.8811, 0.0838], ["O", "2i", 0.2604, 0.1631, 0.3002], ["O", "2i", 0.3163, 0.1487, 0.0719], ["O", "2i", 0.3027, 0.0032, 0.8844]], "relaxed_in": "r²SCAN+rVV10", "starting_structure": "a measured one from the Crystallography Open Database"}, "values": {"refractive_index_at_long_wavelengths": 1.81, "electronic_permittivity": 3.27, "refractive_index_at_589_nm": 1.89, "refractive_index_at_589_nm_by_polarisation": {"at 23° from a": 1.66, "at 26° from b": 1.99, "at 30° from c": 2.01}, "birefringence_at_long_wavelengths": 0.277, "birefringence_at_589_nm": 0.348, "abbe_number": null, "onset_of_direct_absorption_at_1_per_μm_eV": 3.03, "onset_above_band_gap_eV": 0.32, "onset_of_direct_absorption_at_10_per_μm_eV": 3.46, "direct_absorption_at_589_nm_per_μm": 0, "efficiency_of_an_ideal_solar_cell_0.5_μm_thick_by_direct_absorption_percent": 4.3}, "ground_state": {"method": "r²SCAN+rVV10", "program": "dft", "energy_above_hull_meV_per_atom": 194, "magnetic_order": "antiferromagnetic"}, "notes_on_the_results": {"notes": ["Every transition is moved up by 1.25 eV, which makes the least direct gap 2.71 eV, as in HSE06. That is also its band gap, to within 0.02 eV.", "The transition across r²SCAN+rVV10's least direct gap is forbidden or nearly so: its Kane energy 2|p|²/m is under 0.01 eV. The first transition at that point whose mean Kane energy is 1 eV or more lies 1.36 eV higher.", "Direct absorption that is under 1 per μm, but can still matter in a thick piece, begins at the least direct gap of 2.71 eV.", "Some polarisation reaches 1 per μm at 2.72 eV, but from 2.85 to 3.01 eV none does, and only at 4.15 eV do they all. The first polarisation lies at 41° from c and the last at 36° from a, 65° apart. In between, the strongest absorption falls back to 0.00 per μm, at 2.95 eV.", "Up to 10 eV, the mean ε₂, smoothed, has 6 peaks, of which the lowest in energy and the most prominent are 2.6 at 3.5 eV, 4.2 at 4.1 eV, 4.5 at 4.9 eV and 2.8 at 5.6 eV.", "The mean index rises by 0.0823 from 656 to 486 nm, for an Abbe number of 10.8, which doesn't count, since the crystal absorbs at or near those wavelengths.", "Sunlight (AM1.5G) offers 3.9 mA/cm² above the band gap of 2.71 eV, of which a film 500 nm thick on a mirror, with no reflection at its front, absorbs 1.9. With only the radiative loss of a perfect absorber with that gap, a film's efficiency would be 4.3%.", "A weaker band lies below the main absorption, and the onset at 1 per μm may be either's.", "The remaining notes are on the crystal's structure and ground state.", "Its volume ends 5% smaller than in the measured structure from which it began. The calculation leaves out thermal and zero-point expansion."]}, "run_times": {"this_property": ["HSE06 single point with band energies (142 atoms, 4 k-points, bands at 7 k-points, spin-polarised): 4.5 min on 32 vCPUs (AMD EPYC).", "r²SCAN+rVV10 single point with independent-particle optics, with its SCF unconverged (142 atoms, 32 k-points, 343 empty bands, spin-polarised): 45 min on 16 vCPUs (AMD EPYC).", "r²SCAN+rVV10 single point with independent-particle optics (142 atoms, 32 k-points, 343 empty bands, spin-polarised): 2.4 h on 32 vCPUs (AMD EPYC).", "r²SCAN+rVV10 single point with independent-particle optics (142 atoms, 32 k-points, 1 k-point for the optics, 177 empty bands, spin-polarised): 16 min on 16 vCPUs (AMD EPYC).", "Together these used 94 vCPU-hours."]}}